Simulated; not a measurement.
{"material": "amorphous Al₀.₅Ge₀.₅O₁.₅N₀.₁₇ on GaN", "family": "amorphous insulators on GaN and silicon carbide", "design": {"channel": "GaN", "host": "Al", "guest": "Ge", "share": 0.5, "nitrogen": 0.1}, "what": "band alignment of amorphous Al₀.₅Ge₀.₅O₁.₅N₀.₁₇ on GaN(0001)", "method": "The line-up is the mean of 10 stacks in r²SCAN, and the insulator's edges are the median of 6 vibrating cells in dielectric-dependent PBE0. All were quenched with the learned potential PET-MAD. The channel's edges are HSE06's, with spin–orbit coupling. The code is our DFT code, but for the channel's lattice and spin–orbit shift and the permittivity, which are VASP's. The interfaces are abrupt, with no interlayer. A stack has a gap if r²SCAN gives it over 0.3 eV at its one k-point. The others are averaged in, and the barriers are unsound if they are the majority. The optical permittivity is from r²SCAN in VASP.", "check_against_measurements": {"summary": "Barriers for holes were compared with 18 photoemission values from three groups, mostly of simple oxides on GaN. A change of insulator within one group's values was 0.63 eV off, against 1.03 eV for predicting no change, but among the metal oxides alone it was hardly better than predicting no change. Barriers for electrons failed the same check (1.6 eV off, no better than no change), and oxynitrides, the interface's own dipole and the other properties are unchecked.", "properties": {"barrier for holes": {"bar": "missed, with an error in a change of 0.63 eV, where 0.5 was allowed and predicting no change gives 1.03", "least_change_taken_as_resolved": "0.65 eV"}}, "failed": {"barrier for electrons": "an error in a change of 1.63 eV, against a bar of 0.50 and 1.60 for predicting no change"}}, "known_limit": "Against 12 measured cases on GaN and SiC, ten of this method's conduction edges were within about 0.8 eV, as often high as low. MgO's was about 3 eV too low, and that of an oxide of Al and Ti 1.5 eV too high. So a change in the barrier for electrons between insulators was no better than predicting none.", "caveats": ["By our own rule, a cell is partly crystallised if its cations' strongest Bragg peak is over half a perfect crystal's. Glassy ones have 0.15 to 0.4 of it, and some lie between.", "The hybrid's gaps of these glasses can miss those of real films by about 2 eV either way. Silica's is 9.9 eV against a measured 8.9 (Afanas'ev and Stesmans, 2000), and MgO's barriers on GaN are 2.3 eV for holes and 0.1 for electrons, against a measured 1.2 and 2.8 (Supardan and colleagues, 2019)."], "against_photoemission": "This very pair wasn't compared. In the check's Al₂O₃ on GaN, the insulator's conduction edge over the channel's valence edge is 0.13 eV above the median of 3 series of measurements (whose values span 0.8 eV), and the barrier for holes is within 0.1 eV of the median of 2 series of measurements (whose values span 0.8 eV). In the check's Al₀.₆₄Ti₀.₃₆O₁.₆₈ on GaN, the insulator's conduction edge over the channel's valence edge is 1.55 eV above one group's measured value, and the barrier for holes is 0.66 eV above one group's measured value. Nitrogen moves the valence edge, and this design may miss by another amount.", "percent_of_stacks_with_a_gap": 90.0, "channel_gap_ev": 3.154, "values": {"electron_barrier_ev": 1.778, "hole_barrier_ev": 1.073, "insulator_gap_ev": 6.006, "density_g_cm3": 3.357, "optical_permittivity": 2.734}, "standard_errors_of_sampling": {"electron_barrier_ev": 0.21, "hole_barrier_ev": 0.213, "insulator_gap_ev": 0.125, "density_g_cm3": 0.049, "optical_permittivity": 0.043}, "partly_crystallised_but_counted_with_the_rest": {"stacks": "0 of 10", "cells_of_the_glass": "0 of 6"}, "definitions": "The barrier for holes is the channel's valence edge less the insulator's, and that for electrons is the insulator's conduction edge less the channel's. By our own rule, the glass's valence edge passes over one filled level for every 20 anions, which in oxides usually puts it 0.2 to 0.7 eV under the highest, and with nitrogen can put it further. Its conduction edge passes over up to as many empty levels that are spread over fewer than ten atoms.", "run_times": ["r²SCAN and HSE06 on the channel's crystal in our DFT code (4 atoms): 11 s on 16 vCPUs (Intel Xeon).", "melt, quench and vibrations of the glass with PET-MAD, 6 runs (123 atoms): 3,358 to 3,711 s each on 4 vCPUs (AMD EPYC).", "r²SCAN relaxation of the glass in our DFT code, 6 runs (123 atoms): 245 to 527 s each on 16 vCPUs (AMD EPYC, Intel Xeon).", "levels of the glass in our DFT code, once with HSE06 and twice with dielectric-dependent PBE0, 6 runs (123 atoms): 474 to 824 s each on 16 vCPUs (AMD EPYC, Intel Xeon).", "melt and quench of the insulator on the channel with PET-MAD, 10 runs (304 atoms): 665 to 2,648 s each on 16 vCPUs (AMD EPYC, Intel Xeon).", "r²SCAN relaxation of the stack in our DFT code, 10 runs (394 atoms): 432 to 2,229 s each on 16 vCPUs (AMD EPYC, Intel Xeon)."]}